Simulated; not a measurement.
{"formula": "VMnB4", "space_group": "P6/mmm", "property": "plasma frequency and Fermi velocity", "method": {"name": "r²SCAN", "program": "The DFT code and BoltzTraP2 26.3.1", "known_error": "In our tests on 28 metals, its plasma frequencies missed the measured ones by 13% in the median and were mostly too high, most of all in the magnets Fe and FeSn, at 1.7 and 2.6 times the measured."}, "notes": ["BoltzTraP2 interpolated the bands from 312 irreducible k-points. The sums over the Fermi surface are at 300 K, without spin–orbit coupling. The plasma frequency is Drude's, unscreened. All electrons are taken to have one mean free path λ, which isn't calculated. Correlations that make electrons heavier are left out.", "These are the figures of the magnetic order that is given, and can change much with that order.", "The remaining notes are on the crystal's structure and ground state.", "r²SCAN can give a metal moments that are too large, or that the real one lacks, and can choose the wrong order."], "structure": {"cell": {"a": 2.983, "c": 6.044}, "sites": [["V", "1a", 0, 0, 0], ["Mn", "1b", 0, 0, 0.5], ["B", "4h", "1/3", "2/3", 0.2501]], "relaxed_in": "r²SCAN", "starting_structure": "a calculated one from the Open Quantum Materials Database"}, "values": {"plasma_frequency_eV": 4.32, "rms_fermi_velocity_1e5_m_per_s": 4.27, "resistivity_times_mean_free_path_1e-16_ohm_m2": 12.0, "lowest_plasma_frequency_eV": 4.29, "highest_plasma_frequency_eV": 4.33, "resistivity_times_mean_free_path_along_best_axis_1e-16_ohm_m2": 11.9, "resistivity_times_mean_free_path_along_worst_axis_1e-16_ohm_m2": 12.2, "spin_polarisation_of_current_percent": -41}, "ground_state": {"method": "r²SCAN", "program": "dft", "energy_above_hull_meV_per_atom": 24, "magnetic_order": "ferrimagnetic"}, "notes_on_the_results": {"notes": ["The plasma frequency is 4.33 eV in the ab plane and 4.29 along c, with a root mean square of 4.32.", "The resistivity times λ is 11.9 × 10⁻¹⁶ Ω m² in the ab plane and 12.2 along c, with a harmonic mean of 12.0.", "The mean plasma frequency is 2.35 eV for the majority spin and 3.63 eV for the minority spin, which add in squares. In these sums the two spins have 0.08 and 0.22 states per eV and atom, with root-mean-square velocities of 4.47 and 4.20 × 10⁵ m/s. With one relaxation time, the current's spin polarisation is 41%, in favour of the minority spin."]}, "run_times": {"this_property": ["r²SCAN single point with band energies (6 atoms, 2,312 k-points, bands at 150 k-points, spin-polarised): 15 s on 4 vCPUs (AMD EPYC).", "r²SCAN single point with band energies, 2 runs (6 atoms, 2,312 k-points, spin-polarised): 6 s (bands at 312 k-points) and 8 s (bands at 320 k-points) on 16 vCPUs (AMD EPYC).", "BoltzTraP2, band interpolation and Boltzmann transport, 2 runs (6 atoms, 9 bands): 12 s (312 irreducible k-points) and 14 s (150 irreducible k-points) on 4 vCPUs (AMD EPYC).", "Together these used 6.5 vCPU-minutes."]}}